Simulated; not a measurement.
{"formula": "SrSn3S4", "space_group": "Pm", "property": "point defect", "of": {"defect": "In on Sn's site", "site": ["Sn", "1b", 0.7185, 0.5, 0.2417]}, "method": {"name": "r²SCAN+rVV10 supercell at one k-point, searched from several starting structures in PBEsol, corrected for its size, and set against HSE06's band edges", "program": "VASP 6.6.1, with our DFT code for the band edges and the permittivity, and pydefect 0.10.1 for the correction"}, "caution": "Some of these results are doubtful; see the notes after them.", "structure": {"cell": {"a": 4.332, "b": 4.044, "c": 11.374, "beta": 92.04}, "sites": [["Sr", "1a", 0, 0, 0], ["Sn", "1a", 0.2075, 0, 0.5103], ["Sn", "1b", 0.5227, 0.5, 0.7302], ["Sn", "1b", 0.7185, 0.5, 0.2417], ["S", "1a", 0.3308, 0, 0.2518], ["S", "1a", 0.9171, 0, 0.7372], ["S", "1b", 0.4901, 0.5, 0.956], ["S", "1b", 0.8238, 0.5, 0.4628]], "relaxed_in": "r²SCAN+rVV10", "starting_structure": "a calculated one from the Open Quantum Materials Database"}, "values": {"host_band_gap_eV": 1.08, "stable_charges": [1, -1], "further_charges_may_be_stable": true, "transition_levels": [{"charges": "+1/-1", "above_valence_band_eV": 0.1, "below_conduction_band_eV": 0.98}], "formation_energy_with_fermi_level_at_valence_band_top_eV": {"+1": 0.61, "0": 0.71, "-1": 0.82}, "formation_energy_with_fermi_level_in_mid_gap_eV": 0.28, "growth_for_these_energies": {"favours_the_defect": "most", "chemical_potentials_from_elements_at_0_K_eV": {"In": -0.47, "Sn": 0.0}, "in_equilibrium_with": ["the phases into which the crystal would decompose, in its place", "elemental Sn", "solid SnS from the Materials Project", "solid SrSnS₂ (structure by analogy)", "solid SrIn₂S₄ from the Materials Project"]}}, "ground_state": {"method": "r²SCAN+rVV10", "program": "our DFT code", "energy_above_hull_meV_per_atom": 32, "magnetic_order": "none"}, "notes_on_the_results": {"notes": ["Charges from +1 to −1 were calculated, in a supercell of 48 atoms whose images lie 9.6 Å apart. There, at one mean-value k-point, away from Γ, VASP relaxed eleven defect structures with PBEsol, and then, with r²SCAN+rVV10, the best at each charge that the defect held. A relaxation stops, often at its first step in the second functional, once it is predicted to gain under 4 meV more in the first or 8 meV in the second, and that gain is counted. One that runs out of steps may have up to 50 meV left. The size correction (after Kumagai and Oba) uses a static permittivity of 20 to 37 by axis. Of three sites it is on the one that is lowest at a charge of −1, by 0.05 and 0.10 eV in PBEsol. Its other charges were started only there, and on another site its levels may differ.", "Aligned by the mean electrostatic potential, HSE06's valence-band top lies 0.14 eV below r²SCAN+rVV10's, and its conduction-band bottom 0.07 eV above r²SCAN+rVV10's, whose gap is 0.87 eV with the supercell's settings. These values leave out spin–orbit coupling, which narrows the ground state's gap by 0.05 eV. Unless it is said below, a deep level stays put while those edges move, so its depth changes by that edge's shift.", "The level (+1/−1) takes more than one electron at once, but there the charge 0 lies 0.00 eV higher, so near that a negative U isn't shown.", "At a charge of −1, it has 3 S at 2.65 to 2.80 Å, where Sn had 3 S at 2.54 to 2.63 Å. At a charge of +1, it has 4 S at 2.51 to 2.77 Å, where Sn had 3 S at 2.54 to 2.63 Å.", "These energies put the crystal 32 meV per atom above its competing phases of other formulas, so it is taken as level with them, which narrows the chemical potentials' range or fixes them.", "With the Fermi level less than 0.26 eV below the conduction-band bottom its energy is below zero, so it would form until it had pushed the Fermi level back.", "The level (+1/−1) lies so near the valence-band top that the charge +1 may not be stable. Only the nearest neighbours are listed, so longer bonds may be left out.", "The remaining notes are on the crystal's structure and ground state.", "At its size, the gap in r²SCAN+rVV10 is typically 20 to 40% too narrow, by our tests, and can be under half the real one."], "on_the_method": {"known_error": "Twenty donors' levels were 0.15 eV from measured ones on average, but the seven deeper than 0.1 eV were 0.4 off and the worst 1.4; formation energies were 0.5 eV off for Schottky and Frenkel pairs, nearly all in halides, and a like calculation of neutral oxygen vacancies was 0.8 eV off."}}, "run_times": {"this_property": ["Our DFT code, r²SCAN single point (8 atoms, 50 k-points): 10 s on 4 vCPUs (Intel Xeon Platinum 8259CL).", "Our DFT code, r²SCAN single point (8 atoms, 196 k-points): 3 s on one H100 GPU.", "Our DFT code, r²SCAN single point with band energies, 4 runs (8 atoms, 50 k-points): from 8 s (bands at 19 k-points) to 20 s (bands at 27 k-points) on 4 vCPUs, summing to 49 s.", "Our DFT code, r²SCAN single point with band energies (8 atoms, 50 k-points, bands at 41 k-points): 3 s on one H100 GPU.", "Our DFT code, HSE06 single point with band energies (8 atoms, 105 k-points, bands at 7 k-points): 3.3 min on 16 vCPUs (AMD EPYC).", "Our DFT code, r²SCAN single point with band energies (8 atoms, 96 k-points, bands at 4 k-points): 11 s on 4 vCPUs (AMD EPYC).", "Our DFT code, r²SCAN DFPT Γ-point phonons, permittivity and Born charges with their ground state (8 atoms, 120 k-points, 360-point k-mesh for the density and further k-points of its own for the field's response): 2.1 min on 16 vCPUs (AMD EPYC).", "pydefect, finite-size charge corrections, 10 runs: 2 to 3 s each on 4 vCPUs (AMD EPYC), summing to 24 s.", "Its runs, timed or not, include those on the perfect crystal, and any on an element, but not those behind its hull of competing phases."]}}